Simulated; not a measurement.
{"formula": "Pd8AgAl2", "space_group": "Immm", "property": "optical response and colour of a metal", "method": {"name": "r²SCAN", "program": "dft", "known_error": "In our tests on 21 metals, its reflectance near 633 nm missed the measured one by 4 percentage points in the median, but by 19 to 28 in copper, TiN and AuAl₂, and in an earlier test by 38 in VN."}, "notes": ["The spectrum is that of independent particles, without local fields or spin–orbit coupling. The free electrons' damping isn't calculated, but taken as 0.1 eV. The transitions between bands are smeared by 0.1 eV, and their lifetimes, which would smooth peaks and dips, are left out.", "A reflectance is a flat surface's at normal incidence, and the colour is that of its mirror reflection in daylight. They and ε are means over polarisations. The film is free-standing and has that mean ε, and the sunlight is AM1.5G. The sphere is far smaller than the wavelength, and a value for a range is a mean over photon energy.", "The lowest plasmon is taken as the first energy at which ε₁ rises through zero with an ε₂ under 2, or under 5 if that zero is sharp."], "structure": {"cell": {"a": 4.044, "b": 6.896, "c": 11.985}, "sites": [["Pd", "4g", 0, 0.3071, 0], ["Pd", "4i", 0, 0, 0.152], ["Pd", "8l", 0, 0.2164, 0.3394], ["Ag", "2b", 0, 0.5, 0.5], ["Al", "4j", 0.5, 0, 0.3043]], "relaxed_in": "r²SCAN", "starting_structure": "a calculated one from the Alexandria database"}, "values": {"unscreened_plasma_energy_of_free_electrons_eV": 4.25, "least_unscreened_plasma_energy_over_polarisations_eV": 4.19, "polarisation_of_plasmon_and_onset": "none, as they are those of the mean ε", "lowest_plasmon_eV": null, "interband_onset_eV": null, "reflectance_percent": {"450 nm": 57, "550 nm": 61, "633 nm": 62, "650 nm": 62}, "permittivity_at_633_nm": {"ε1": -7.5, "ε2": 20}, "interband_ε2": {"0.5 eV": 84, "0.75 eV": 57, "1 eV": 40, "1.25 eV": 31, "1.5 eV": 25, "2 eV": 19, "3 eV": 10, "5 eV": 4.5}, "plasmonic_quality_−ε1/ε2_at_633_nm": 0.37, "colour_CIELAB": {"L*": 82, "a*": 0, "b*": 3, "C*": 3}, "sunlight_absorbed_by_an_opaque_piece_percent": 35, "daylight_through_a_10_nm_film_percent": 24, "width_of_hyperbolic_range_eV": 0.0, "absorption_of_a_small_sphere_in_water_um2_per_um3": {"400 to 700 nm": 18, "700 to 1350 nm": 4.7}, "mean_interband_ε2_from_800_to_2500_nm": 44}, "ground_state": {"method": "r²SCAN", "program": "dft", "energy_above_hull_meV_per_atom": 47, "magnetic_order": "none"}, "notes_on_the_results": {"notes": ["The free electrons' plasma energy is 4.25 eV (4.2 along a, 4.2 along b and 4.3 along c). The mean ε₁ first rises through zero at 6.29 eV, but with an ε₂ of 3.2 that is too damped to count as a plasmon. With such a loss a zero counts only if its width is under a fifth of its energy, and this one's width is 5.46 eV. The mean ε has no plasmon up to 24 eV.", "The mean ε₂ of the transitions between bands is already over 1 at 0.3 eV, the lowest energy that is looked at, so no onset is given.", "At 633 nm, depending on the polarisation, it reflects 60% along a, 62% along b and 64% along c, a contrast of 3 points by the unrounded values.", "The absorption of a small sphere of it in water has no strong, clear peak between 0.5 and 5 eV, but rises to 99 μm² per μm³ by 5 eV. The sphere's plasmon needs ε₁ near −3.5 and a small ε₂.", "From 6.17 eV to 6.44 eV, ε₁ is negative for one polarisation and positive for another. But to count as hyperbolic it has to be larger in size than ε₂ in both, and no such range is 0.05 eV wide. Within that stretch it comes nearest at 6.27 eV, where ε is −0.18 + 3.3i along a, −0.05 + 3.3i along b and 0.18 + 3.1i along c."]}, "run_times": {"this_property": ["r²SCAN single point with independent-particle optics (11 atoms, 432 k-points, 177 bands, k·p interpolation between the k-points): 6.2 min on 4 vCPUs (Intel Xeon)."]}}